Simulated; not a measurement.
{"formula": "CaMn2SnO6", "space_group": "R3", "property": "surface energy and band edges", "of": {"face": "(0 1 -1 2)", "terminations": ["O, with O at 0.21 Å and Ca at 0.38 Å beneath it as cut", "O, with O at 0.25 Å and Mn at 0.39 Å beneath it as cut"]}, "method": {"name": "r²SCAN+U (U = 1.7 eV on Mn) on a slab", "program": "dft"}, "notes": ["The cut breaks 6.6 Mn–O (1.90 to 2.09 Å), 3.3 Ca–O (2.28 Å) and 3.3 Sn–O (2.06 Å) bonds per nm², for the two new faces together.", "The slab's two sides differ, so its energy and stress are their means, and any pair of numbers is in the order of the terminations.", "With a U, the d or f electrons at a face may have several states, and no other was sought.", "The slab is bare and stoichiometric. A learned potential (PET-OMat) chose its cut.", "The values leave out spin–orbit coupling.", "The remaining notes are on the crystal's structure and ground state.", "In our tests on oxides, the gap in r²SCAN with a U missed measured ones by 0.5 eV on average, and was about as often too wide as too narrow.", "r²SCAN+U can choose the wrong magnetic order, or give one to a crystal that really has none."], "caution": "Some of these results are doubtful; see the notes after them.", "values": {"mean_surface_energy_J_per_m2": null, "ionisation_energy_eV": null, "electron_affinity_eV": null}, "structure": {"cell": {"a": 5.279, "c": 14.462}, "sites": [["Ca", "3a", 0, 0, 0], ["Mn", "3a", 0, 0, 0.213], ["Mn", "3a", 0, 0, 0.7265], ["Sn", "3a", 0, 0, 0.5197], ["O", "9b", 0.0372, 0.365, 0.7952], ["O", "9b", 0.0766, 0.7392, 0.2825]], "relaxed_in": "r²SCAN+U (U = 1.7 eV on Mn)", "starting_structure": "a calculated one from the Alexandria database", "slab": {"atoms": 50, "thickness_A": 19.3, "surface_cell": {"a": 5.28, "b": 5.7, "gamma": 90.0}}}, "ground_state": {"method": "r²SCAN+U", "program": "dft", "energy_above_hull_meV_per_atom": 58, "magnetic_order": "ferromagnetic"}, "notes_on_the_results": {"notes": ["As cut, the slab has an electric field inside, from a polar cut or from charge that passes between its sides, and it wasn't relaxed. Another termination of this face needn't have one. Such a field tilts a slab's levels, and makes its energy depend on its thickness. So its figures are unreliable, and none is given as a value."], "on_the_method": {"known_error": "None applies, since it gives no value."}}, "run_times": {"this_property": ["The learned potential PET-OMat, first guess at the structure, which DFT may not use (10 atoms): 11 s on 4 vCPUs (AMD EPYC).", "The learned potential PET-OMat, screening and relaxations of candidate slabs, 6 runs (at most 96 atoms): from 47 s (1 face) to 4.3 min (13 faces) on 16 vCPUs (AMD EPYC), summing to 11 min.", "r²SCAN+U single point, 25 runs (spin-polarised): from 30 s (10 atoms, 260 k-points) to 22 min (90 atoms, 55 k-points, cell with vacuum) on 16 vCPUs, summing to 2.1 h.", "r²SCAN+U single point, 5 runs (10 atoms, spin-polarised): from 39 s (252 k-points) to 57 s (324 k-points) on 4 vCPUs (AMD EPYC), summing to 4.0 min.", "r²SCAN+U relaxation in a fixed cell, 5 runs (spin-polarised, cell with vacuum): from 2.0 min (40 atoms, 12 k-points, 9 steps) to 32 min (90 atoms, 20 k-points, 23 steps) on 16 vCPUs (Intel Xeon), summing to 47 min.", "r²SCAN+U single point with band energies, 2 runs (spin-polarised, cell with vacuum): 4.4 min (60 atoms, 20 k-points, bands at 29 k-points) and 18 min (90 atoms, 42 k-points, bands at 17 k-points) on 16 vCPUs (Intel Xeon).", "r²SCAN+U single point with band energies, 2 runs (10 atoms, bands at 1 k-point, spin-polarised): 6 s (4×4×4 k-mesh) and 12 s (196 k-points) on 4 vCPUs (AMD EPYC).", "HSE06 single point with band energies (10 atoms, 4×4×4 k-mesh, bands at 2 k-points, spin-polarised): 37 s on 16 vCPUs (Intel Xeon).", "HSE06 single point, 2 runs (9 k-points, spin-polarised, cell with vacuum): 3.9 min (40 atoms) and 16 min (60 atoms) on 16 vCPUs (Intel Xeon).", "Together these used 60 vCPU-hours.", "These runs were for 6 cuts of its faces together."]}}